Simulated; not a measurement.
{"material": "amorphous Ge₂₂Sb₂₂Se₃₄Te₂₂", "nominal_atomic_percent": {"Ge": 22.0, "Sb": 22.0, "Se": 34.0, "Te": 22.0}, "how_its_cells_were_made": "A learned potential (a NEP) cooled 6 melts of about 100 atoms (starting temperature 1200 K) at 0.7 K/ps, under 0.3 GPa, and another, PET-MAD, annealed them. VASP, in r²SCAN+rVV10 without spin, then relaxed each glass's atoms and volume at 0 K. The melts were cooled under a load, which was chosen to bring six trial glasses near their measured densities. So fast a quench leaves more disorder than a real glass has, and the composition may really crystallise or unmix.", "cell": "Number 5 of 6. One cell's values scatter about the glass's.", "atoms_in_the_cell": {"Ge": 22, "Sb": 22, "Se": 34, "Te": 22}, "structure": {"method": "A learned potential's quench, last relaxed in r²SCAN+rVV10 by our DFT code.", "cubic_cell_side_angstrom": 14.518, "positions_angstrom": {"Ge": [[9.04, 13.52, 0.84], [4.25, 9.95, 5.92], [8.94, 1.95, 7.22], [0.46, 13.01, 3.5], [7.04, 4.96, 8.83], [1.72, 7.34, 7.26], [5.49, 0.45, 0.45], [2.6, 0.08, 2.84], [1.27, 9.26, 4.15], [9.57, 6.25, 6.28], [1.16, 3.32, 3.61], [5.17, 9.15, 10.02], [7.37, 10.33, 4.92], [5.75, 1.58, 8.83], [7.15, 10.56, 2.44], [0.51, 9.13, 1.75], [11.92, 9.82, 5.95], [7.52, 13.19, 6.91], [2.53, 8.88, 12.15], [10.77, 6.33, 11.14], [12.48, 1.37, 10.89], [1.1, 6.0, 0.38]], "Sb": [[3.03, 5.72, 10.98], [2.82, 12.67, 12.68], [4.56, 0.93, 4.53], [13.08, 12.31, 13.63], [12.98, 9.71, 9.86], [8.53, 5.66, 2.24], [8.03, 3.44, 0.41], [8.43, 2.62, 11.49], [10.8, 2.93, 4.72], [12.93, 6.46, 3.81], [9.44, 10.3, 11.93], [3.18, 3.69, 7.4], [1.08, 0.58, 12.85], [12.6, 8.01, 1.33], [8.73, 9.45, 8.26], [11.92, 13.33, 6.01], [4.42, 13.2, 8.4], [5.64, 7.86, 0.79], [14.28, 4.56, 9.38], [11.7, 2.47, 14.16], [4.21, 3.75, 0.64], [14.31, 0.69, 7.93]], "Se": [[1.32, 5.72, 2.71], [6.08, 6.33, 2.85], [5.77, 12.14, 5.34], [6.66, 3.16, 7.07], [3.52, 14.23, 10.63], [0.69, 6.73, 10.5], [12.37, 11.54, 4.18], [2.05, 3.4, 10.12], [13.44, 6.29, 14.1], [8.51, 0.33, 5.45], [2.06, 4.42, 13.49], [11.84, 1.41, 8.62], [4.7, 9.93, 12.36], [14.09, 8.54, 5.67], [5.86, 3.44, 10.51], [10.07, 4.46, 13.55], [8.51, 4.55, 4.63], [4.87, 10.06, 2.29], [4.48, 1.88, 13.36], [13.92, 12.66, 7.57], [2.07, 11.42, 4.61], [10.65, 0.76, 12.31], [9.17, 11.3, 6.22], [7.73, 12.88, 2.7], [6.07, 1.97, 2.18], [2.23, 8.17, 0.3], [4.03, 13.35, 1.32], [13.77, 0.12, 0.2], [2.9, 7.71, 5.03], [14.1, 14.12, 10.91], [1.13, 10.87, 11.78], [13.34, 3.33, 11.83], [1.93, 2.09, 1.59], [0.93, 4.88, 6.76]], "Te": [[4.21, 6.24, 8.22], [6.57, 8.31, 6.39], [7.3, 13.84, 13.43], [12.09, 9.2, 12.5], [11.93, 4.18, 2.41], [11.97, 7.29, 8.8], [13.48, 1.09, 5.12], [10.77, 11.59, 0.61], [10.45, 8.04, 4.35], [9.77, 4.23, 9.61], [8.45, 7.79, 10.96], [0.65, 11.62, 1.03], [3.2, 10.48, 8.49], [10.12, 1.17, 1.77], [3.8, 3.66, 4.51], [11.86, 4.79, 6.5], [2.66, 14.45, 6.57], [8.19, 0.47, 9.52], [7.01, 11.15, 9.74], [6.3, 5.31, 13.56], [10.72, 11.45, 9.58], [8.26, 9.02, 0.66]]}}, "density": {"method": "The volume that VASP's r²SCAN+rVV10 gave after the learned potential's quench.", "known_error": "It was about 4% under the measured density in 32 chalcogenide glasses and films.", "g_per_cm3": 5.3}, "thermal_conductivity": {"method": "Calculated by the harmonic theory of Allen and Feldman, in r²SCAN+rVV10 without spin, by our plane-wave PAW DFT code. That relaxed the cell's atoms again at its volume, to 0.003 eV/Å, and found its force constants by perturbation theory, at 300 eV and Γ. They were interpolated to 4×4×4 wavevectors, with the long-ranged forces of the Born charges. A mode's diffusivity sums its couplings to the others by the heat flux, and we gave that sum's delta function a Gaussian's standard deviation of 0.34 meV, which is four spacings of the lower half of the modes. The modes have Bose–Einstein statistics, and the structure is frozen at every temperature. Anharmonicity, the long free paths of sound waves, any electrons' heat and a film's interfaces are left out.", "known_error": "It usually reads low, and it failed its check on changes. For about 35 chalcogenide glasses and films at room temperature, it gave a median of about 0.75 of the measured value, and 0.6 to 1.15 for eight in ten. Most bulk selenides read about 0.7, as did Ge₂Sb₂Te₅, the best-measured film, while one laboratory's films and two Te-rich glasses mostly read high. It followed the changes among bulk Ge–Ga–Se glasses, but among like tellurides it did worse than assuming none. Other temperatures are unchecked, and many such glasses soften or crystallise below 600 K.", "at_300_k_w_per_m_k": 0.163, "along_x_y_and_z_at_300_k_w_per_m_k": [0.154, 0.168, 0.168], "by_temperature_w_per_m_k": {"100 K": 0.149, "150 K": 0.157, "200 K": 0.161, "250 K": 0.162, "300 K": 0.163, "400 K": 0.164, "500 K": 0.164, "600 K": 0.164}}, "dielectric_response": {"method": "Perturbation theory in r²SCAN+rVV10 by our DFT code, on one shifted k-point, with the ions' part from the harmonic modes at Γ. One soft mode can dominate that part in a cell.", "known_error": "These weren't checked against measurements, and defect levels in a quenched cell's gap can inflate them. In 99 chalcogenide cells the electronic constant was a median 6% above that of a method in VASP, and the static one 9%. In this cell, the program warned that the k-points may be too few for this response.", "electronic_dielectric_constant": 13.6, "static_dielectric_constant": 30.4, "mean_born_charges_e": {"Ge": 2.28, "Sb": 3.24, "Se": -2.36, "Te": -1.87}}, "run_times": ["r²SCAN+rVV10 relaxation, perturbation theory with a field and Allen–Feldman sums in our DFT code (100 atoms): 1,296 s on 16 vCPUs (AMD EPYC)."]}